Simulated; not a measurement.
{"formula": "LiBi3O4At2", "space_group": "Amm2", "property": "electric field gradients and quadrupole couplings", "method": {"name": "r²SCAN", "program": "dft", "known_error": "In our tests on 74 crystals, 83 quadrupole couplings of various elements lay typically 10% from the measured ones, and within 25% four times in five, though small ones can be far off."}, "notes": ["The gradients are for atoms at rest. Vzz is the tensor's principal value of largest size. A coupling is the size of eQVzz/h, for the isotope's tabulated quadrupole moment Q (Stone, IAEA, INDC(NDS)-0833, 2021, and for Bi arXiv:2503.19488). A site's number counts its element's sites in the structure's order. The gradients are calculated with harder PAW data than usual, which can change the gradients at elements other than Bi by about a tenth.", "Spin–orbit coupling is left out, which can move the gradients at and beside Bi and At. In our tests it moved some heavy elements' by next to nothing, and Bi's in Bi₂Se₃ by over half.", "The remaining notes are on the crystal's structure and ground state.", "Nearly all the compounds of At from which the hull is built are copies of like elements' compounds, so a missing competing phase is likelier than usual.", "Spin–orbit coupling, left out unless a result names it, is strong in At. In our r²SCAN tests it raised four astatides' formation energies by 0.2 eV per At atom, lowered KAtF₄'s by as much, and narrowed the astatides' gaps by up to 0.9 eV.", "The ground state's two gaps alone don't show whether spin–orbit coupling has inverted the bands.", "The gap in r²SCAN is typically 20 to 30% too narrow, by our tests.", "With spin–orbit coupling a gap in r²SCAN is usually too narrow, unless the bands are inverted, so it needn't be nearer the real one than the gap without."], "caution": "Some of these results are doubtful; see the notes after them.", "structure": {"cell": {"a": 5.63, "b": 5.639, "c": 13.755}, "sites": [["Li", "2a", 0, 0, 0], ["Bi", "2a", 0, 0, 0.3775], ["Bi", "2b", 0.5, 0, 0.5401], ["Bi", "2b", 0.5, 0, 0.8797], ["O", "8f", 0.2539, 0.2453, 0.4585], ["At", "2a", 0, 0, 0.7183], ["At", "2b", 0.5, 0, 0.2076]], "relaxed_in": "r²SCAN", "starting_structure": "a guess, made by putting other elements into another crystal's structure, with its cell estimated from like compounds, by learned potentials and a fit to DFT's volumes"}, "values": {"sites": {"Li": {"Vzz_1e21_V_per_m2": 0.28, "asymmetry": 0.02, "isotope": "7Li", "quadrupole_coupling_size_MHz": 0.269, "highest_NQR_line_MHz": 0.135}, "Bi1": {"Vzz_1e21_V_per_m2": -15.4, "asymmetry": 0.27, "Vzz_axis": "along c", "isotope": "209Bi", "quadrupole_coupling_size_MHz": 157, "highest_NQR_line_MHz": 26.0}, "Bi2": {"Vzz_1e21_V_per_m2": -26.7, "asymmetry": 0.11, "Vzz_axis": "along c", "isotope": "209Bi", "quadrupole_coupling_size_MHz": 273, "highest_NQR_line_MHz": 45.4}, "Bi3": {"Vzz_1e21_V_per_m2": -17.5, "asymmetry": 0.32, "Vzz_axis": "along c", "isotope": "209Bi", "quadrupole_coupling_size_MHz": 179, "highest_NQR_line_MHz": 29.5}, "O": {"Vzz_1e21_V_per_m2": -5.62, "asymmetry": 0.28, "isotope": "17O", "quadrupole_coupling_size_MHz": 3.48, "highest_NQR_line_MHz": 1.03}, "At1": {"Vzz_1e21_V_per_m2": 27.2, "asymmetry": 0.68}, "At2": {"Vzz_1e21_V_per_m2": 24.1, "asymmetry": 0.96}}}, "ground_state": {"method": "r²SCAN", "program": "dft", "energy_above_hull_meV_per_atom": 0, "magnetic_order": "none"}, "notes_on_the_results": {"notes": ["By Löwdin's projections, Bi1's p orbital along the axis of Vzz holds 0.67 electrons, and the two across it 0.58 each on average; Bi2's p orbital along the axis of Vzz holds 0.69 electrons, and the two across it 0.55 each on average; Bi3's p orbital along the axis of Vzz holds 0.68 electrons, and the two across it 0.57 each on average. These counts move charge from anions to cations, so they compare only between sites with like neighbours, and to about 0.03 electron. In our tests an imbalance of under 0.2 electron followed the gradient poorly.", "Where the asymmetry is near 1, Vzz's sign and axis say little."]}, "run_times": {"this_property": ["r²SCAN single point with electric field gradients (10 atoms, 200 k-points, 800 eV cutoff): 1.7 min on 4 vCPUs (Intel Xeon).", "r²SCAN single point (10 atoms, 200 k-points): 59 s on 4 vCPUs (Intel Xeon).", "Together these used 11 vCPU-minutes."]}}